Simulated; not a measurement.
{"series": "V adatoms on Si(100), with different endings", "what_changes": "the surface's ending", "about": "These values are gathered from the members' own records, and the series may have further members that aren't given here. A pair of members is compared in the methods that have both. The methods disagree on it if two put it in opposite orders, each by more than any stated margin, and it's otherwise too close to tell if one is within that margin. Signs are counted likewise. A percentage is null where the mean size is within the margin. Agreement between methods doesn't show that they're right.", "quantities": [{"quantity": "adsorption energy, in eV", "methods_and_checks": ["Plane-wave PAW in the DFT code. Sites and paths were searched on a learned potential that was corrected to each member's first method, and were converged in every semilocal one, while any hybrid's values are single points. An adsorption energy is from the clean slab and the free atom, and is negative where the atom binds. Against 26 measured adsorption energies of metal atoms, nearly all on metals, r²SCAN+rVV10's median error is 26% (0.53 eV; always guessing the measured median gives 15%), and it binds too strongly in 21. That misses our mark of 10%."], "members": [{"member": "Si(100)-(2×1), with one Cl on each dimer atom", "note": "Its own record lists a doubt, and the adatom is only metastable on the surface. A rearranged structure has an adsorption energy of -3.66 eV in r²SCAN+rVV10.", "r²SCAN+rVV10": -3.32, "rev-vdW-DF2": -3.313, "PBEsol": -3.956, "HSE06+D3(BJ)": -3.224}, {"member": "Si(100)-(2×1), with one H on each dimer atom", "note": "Its own record lists a doubt. The search's lowest site opens no bond of the surface's caps. A separate start, with the atom inside one of the surface's bonds to H, ended with one Si–H bond open, 0.80 eV higher in r²SCAN+rVV10. That is only a local minimum, and the search itself converged a lower one with such a bond open, 0.46 eV above its lowest site.", "r²SCAN+rVV10": -2.824, "rev-vdW-DF2": -2.959, "PBEsol": -3.634, "HSE06+D3(BJ)": -2.535}, {"member": "Si(100)-(2×1), with one OH and one H on each dimer, and every OH on the same side of the row", "note": "Its own record lists a doubt, and the adatom is only metastable on the surface. A rearranged structure has an adsorption energy of -4.34 eV in r²SCAN+rVV10. Its lowest site has opened a bond of the surface's caps.", "r²SCAN+rVV10": -3.571, "rev-vdW-DF2": -3.68, "PBEsol": -3.922, "HSE06+D3(BJ)": -3.323}, {"member": "bare Si(100), with buckled dimers (p(2×2))", "note": "Its own record lists a doubt, and the adatom is only metastable on the surface. A rearranged structure has an adsorption energy of -4.86 eV in r²SCAN+rVV10.", "r²SCAN+rVV10": -4.315, "rev-vdW-DF2": -4.758, "PBEsol": -5.376, "HSE06+D3(BJ)": -3.461}], "agreement": {"margin": 0.02, "all methods": {"on_each_member's_sign": {"agree": 4, "disagree": 0}, "on_each_pair's_order": {"agree": 5, "disagree": 1}}, "rev-vdW-DF2 against r²SCAN+rVV10": {"on_each_member's_sign": {"agree": 4, "disagree": 0}, "on_each_pair's_order": {"agree": 6, "disagree": 0}, "mean_difference": -0.17, "mean_absolute_difference_as_percent_of_the_mean_size": 4.9, "mean_absolute_difference_in_changes_between_members_as_percent_of_their_mean_size": 29.1}, "PBEsol against r²SCAN+rVV10": {"on_each_member's_sign": {"agree": 4, "disagree": 0}, "on_each_pair's_order": {"agree": 5, "disagree": 1}, "mean_difference": -0.715, "mean_absolute_difference_as_percent_of_the_mean_size": 20.4, "mean_absolute_difference_in_changes_between_members_as_percent_of_their_mean_size": 48.8}, "HSE06+D3(BJ) against r²SCAN+rVV10": {"on_each_member's_sign": {"agree": 4, "disagree": 0}, "on_each_pair's_order": {"agree": 6, "disagree": 0}, "mean_difference": 0.372, "mean_absolute_difference_as_percent_of_the_mean_size": 10.6, "mean_absolute_difference_in_changes_between_members_as_percent_of_their_mean_size": 49.0}}}, {"quantity": "barrier for hopping, in the easiest direction, in eV", "methods_and_checks": ["Plane-wave PAW in the DFT code. Sites and paths were searched on a learned potential that was corrected to each member's first method, and were converged in every semilocal one, while any hybrid's values are single points. A barrier for hopping is the highest saddle on the lowest route that was found from the adatom's lowest site to a copy of it, less that site's energy. On flat faces, mostly of metals, r²SCAN+rVV10's barriers have a median error of 26% against 87 measurements, which misses our mark of 20%. Only 9 of them weren't on metals."], "members": [{"member": "Si(100)-(2×1), with one H on each dimer atom", "note": "Its own record lists a doubt. The search's lowest site opens no bond of the surface's caps. A separate start, with the atom inside one of the surface's bonds to H, ended with one Si–H bond open, 0.80 eV higher in r²SCAN+rVV10. That is only a local minimum, and the search itself converged a lower one with such a bond open, 0.46 eV above its lowest site.", "r²SCAN+rVV10": 0.972, "rev-vdW-DF2": 0.95, "PBEsol": 1.18, "HSE06": 0.822}, {"member": "bare Si(100), with buckled dimers (p(2×2))", "note": "Its own record lists a doubt, and the adatom is only metastable on the surface. A rearranged structure has an adsorption energy of -4.86 eV in r²SCAN+rVV10.", "r²SCAN+rVV10": 1.023, "rev-vdW-DF2": 1.404, "PBEsol": 1.753, "HSE06": 0.528}], "agreement": {"margin": 0.02, "all methods": {"on_each_member's_sign": {"agree": 2, "disagree": 0}, "on_each_pair's_order": {"agree": 0, "disagree": 1}}, "rev-vdW-DF2 against r²SCAN+rVV10": {"on_each_member's_sign": {"agree": 2, "disagree": 0}, "on_each_pair's_order": {"agree": 1, "disagree": 0}, "mean_difference": 0.179, "mean_absolute_difference_as_percent_of_the_mean_size": 20.2, "mean_absolute_difference_in_changes_between_members_as_percent_of_their_mean_size": 790.2}, "PBEsol against r²SCAN+rVV10": {"on_each_member's_sign": {"agree": 2, "disagree": 0}, "on_each_pair's_order": {"agree": 1, "disagree": 0}, "mean_difference": 0.469, "mean_absolute_difference_as_percent_of_the_mean_size": 47.0, "mean_absolute_difference_in_changes_between_members_as_percent_of_their_mean_size": 1023.5}, "HSE06 against r²SCAN+rVV10": {"on_each_member's_sign": {"agree": 2, "disagree": 0}, "on_each_pair's_order": {"agree": 0, "disagree": 1}, "mean_difference": -0.322, "mean_absolute_difference_as_percent_of_the_mean_size": 32.3, "mean_absolute_difference_in_changes_between_members_as_percent_of_their_mean_size": 676.5}}}]}